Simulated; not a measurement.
{"formula": "TiNbPt14", "space_group": "P4/mmm", "property": "relaxed structure and formation energy", "method": {"name": "r²SCAN", "program": "our DFT code", "known_error": "On alloys and other crystals with few anions or none in our tests, it missed measured formation enthalpies by 0.05 eV per atom and volumes by 1.5% on average. Its competing phases and elements may have used any of our builds. Put on one zero, their energies agreed within 0.13 meV per atom in nine of ten, but about one magnetic run in fifty ended in another state."}, "notes": ["A learned potential took the relaxation's first steps, and DFT finished it. No distortion of lower symmetry was looked for, except any that an order of spins or orbitals brings, so the crystal may be unstable against one.", "The values with spin–orbit coupling rest on a further run, with no atom moved. All the others leave it out. In our tests on six compounds, our DFT code and VASP differed by 0.01 eV per atom on average in the coupling's effect on the formation energy.", "The hull is built from a list of measured and predicted phases of these elements, in the same method. Most of those were relaxed by a learned potential and then loosely by DFT, which in a few left the potential's cell as it was.", "In our tests the cohesive energies of 22 transition metals missed by 0.4 eV per atom on average, and a compound carries its elements' errors in proportion.", "The states at the Fermi level are averaged over about 0.1 eV.", "A label such as Pt1 counts that element's sites, in the structure's order.", "The formation energy is relative to ω-Ti (lower in r²SCAN than its usual form), bcc Nb and fcc Pt.", "Our list of phases has no other structure of this formula, so none was compared."], "values": {"formation_energy_eV_per_atom": -0.454, "energy_above_hull_meV_per_atom": 37, "cohesive_energy_eV_per_atom": 6.12, "band_gap_eV": 0.0, "states_at_fermi_level_per_eV_per_atom": 0.89, "unenhanced_sommerfeld_coefficient_mJ_per_K2_per_mol_of_atoms": 2.1, "density_g_per_cm3": 19.45, "volume_Å3_per_atom": 15.33, "magnetic_order": "none", "formation_energy_with_spin_orbit_eV_per_atom": -0.433, "band_gap_with_spin_orbit_eV": 0.0, "states_at_fermi_level_with_spin_orbit_per_eV_per_atom": 0.91, "dimensions_of_bonding": 3, "is_polar": false, "nearest_neighbours_Å": {"Ti–Pt": 2.74, "Nb–Pt": 2.75, "Pt–Pt": 2.75}, "neighbours": {"Ti": "12 Pt (8 at 2.74 and 4 at 2.78 Å) [cuboctahedron]", "Nb": "12 Pt (8 at 2.75 and 4 at 2.78 Å) [cuboctahedron]", "Pt1, Pt2 and Pt3": "12 Pt at 2.78 to 2.84 Å [cuboctahedron]", "Pt4": "8 Pt at 2.75 Å, 2 Ti at 2.78 Å and 2 Nb at 2.78 Å [cuboctahedron]", "Pt5": "1 Ti at 2.74 Å, 10 Pt at 2.75 to 2.84 Å and 1 Nb at 2.75 Å [cuboctahedron]"}, "shortest_distances_of_other_pairs_Å": {"Ti–Nb": 3.93}, "lowest_mixture_of_other_formulas": [{"formula": "NbPt8", "space_group": "I4/mmm", "share_of_atoms": 0.562, "formation_energy_eV_per_atom": -0.415, "structure_is_by_analogy": true}, {"formula": "TiPt5", "space_group": "Cmmm", "share_of_atoms": 0.25, "formation_energy_eV_per_atom": -0.663, "structure_is_from": "Alexandria"}, {"formula": "TiPt8", "space_group": "I4/mmm", "share_of_atoms": 0.188, "formation_energy_eV_per_atom": -0.487, "structure_is_from": "the Materials Project"}], "energy_above_that_mixture_meV_per_atom": 37}, "structure": {"cell": {"a": 5.557, "c": 7.94}, "sites": [["Ti", "1a", 0, 0, 0], ["Nb", "1c", 0.5, 0.5, 0], ["Pt", "1b", 0, 0, 0.5], ["Pt", "1d", 0.5, 0.5, 0.5], ["Pt", "2e", 0, 0.5, 0.5], ["Pt", "2f", 0, 0.5, 0], ["Pt", "8r", 0.2491, 0.2491, 0.2417]], "relaxed_in": "r²SCAN", "before_relaxation": {"source": "a calculated one from the Alexandria database", "space_group": "P4/mmm", "cell": {"a": 5.634, "c": 7.904}, "sites": [["Ti", "1a", 0, 0, 0], ["Nb", "1c", 0.5, 0.5, 0], ["Pt", "1b", 0, 0, 0.5], ["Pt", "1d", 0.5, 0.5, 0.5], ["Pt", "2e", 0, 0.5, 0.5], ["Pt", "2f", 0, 0.5, 0], ["Pt", "8r", 0.2487, 0.2487, 0.2428]]}}, "notes_on_the_results": {"notes": ["No lower state came from starting with parallel or opposed spins."]}, "run_times": {"relaxation_and_ground_state": ["The learned potential PET-MAD, first guess at the structure, which DFT may not use (16 atoms): 13 s on 4 vCPUs (Intel Xeon).", "Our DFT code, r²SCAN single point, 20 runs (16 atoms): from 15 s (150 k-points, light settings) to 61 s (150 k-points, spin-polarised, light settings) on 4 vCPUs (Intel Xeon), summing to 11 min.", "Our DFT code, r²SCAN single point, 3 runs (16 atoms): from 17 s (864 k-points) to 24 s (150 k-points, spin-polarised, light settings) on 16 vCPUs (Intel Xeon), summing to 62 s.", "Our DFT code, r²SCAN relaxation, 2 runs (16 atoms): 17 s (150 k-points, 5 steps) and 33 s (864 k-points, 4 steps) on 16 vCPUs (Intel Xeon).", "Our DFT code, r²SCAN single point with band energies (16 atoms, 245 k-points, bands at 100 k-points): 15 s on 16 vCPUs (Intel Xeon).", "Our DFT code, r²SCAN single point with density of states (16 atoms, 72 k-points, 576-point k-mesh for the density of states): 12 s on 16 vCPUs (Intel Xeon).", "Our DFT code, r²SCAN+SOC single point with density of states (16 atoms, 72 k-points, 576-point k-mesh for the density of states): 47 s on 16 vCPUs (Intel Xeon).", "Together these used 95 vCPU-minutes."]}}